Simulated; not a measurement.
{"formula": "RbPb2PuCl8", "space_group": "P-1", "property": "magnetic ordering temperature, exchange couplings and magnons", "method": {"name": "r²SCAN+U (U = 1 eV on Pu) fit to collinear orders' energies, with a classical Monte Carlo", "program": "The DFT code and UppASD 6.0.2", "known_error": "Our tests had too few crystals with such spins to give its error."}, "notes": ["These values belong to the calculated collinear order, which may well not be the real one, and another order would have others.", "The couplings are from the energies of collinear orders, with the relaxed crystal held. 14 runs were made, in cells of up to 24 atoms. The k-meshes have 12 to 16 points.", "The Curie–Weiss temperature is much rougher than an ordering temperature, and can have the wrong sign where couplings compete.", "With the same couplings, quantum spins S would have mean-field and Curie–Weiss temperatures (S + 1)/S times as large as these classical ones.", "With a U the couplings and magnons may still be too strong. Classical spins order too low, which can hide that in the temperature.", "The remaining notes are on the crystal's structure and ground state.", "Without spin–orbit coupling, the gap in r²SCAN+U of a compound of Pb, Bi or Po can be far wider than the real one, as it is in PbTe and Bi₂Te₃.", "With spin–orbit coupling a gap in r²SCAN+U is usually too narrow, so it needn't be nearer the real one than the gap without.", "r²SCAN+U can choose the wrong magnetic order, or give one to a crystal that really has none."], "caution": "Some of these results are doubtful; see the notes after them.", "values": {"curie_temperature_K": null}, "structure": {"cell": {"a": 6.631, "b": 6.742, "c": 9.036, "alpha": 88.37, "beta": 88.72, "gamma": 89.17}, "sites": [["Rb", "1a", 0, 0, 0], ["Pb", "2i", 0.4912, 0.4959, 0.7526], ["Pu", "1b", 0, 0, 0.5], ["Cl", "2i", 0.2423, 0.845, 0.2847], ["Cl", "2i", 0.2453, 0.3326, 0.4847], ["Cl", "2i", 0.2529, 0.858, 0.7136], ["Cl", "2i", 0.2678, 0.3857, 0.0232]], "relaxed_in": "r²SCAN+U (U = 1 eV on Pu)", "starting_structure": "a calculated one from the Alexandria database"}, "ground_state": {"method": "r²SCAN+U", "program": "dft", "energy_above_hull_meV_per_atom": 59, "magnetic_order": "ferromagnetic", "kind_of_order_is_decided_in_this_method": false}, "notes_on_the_results": {"notes": ["Because of the f moments of Pu, none of the figures below is given as a value.", "They are fitted to E = −Σ J e·e over pairs of unit vectors, so a positive J favours parallel spins. There are 4 couplings, out to 9.4 Å, which take in those of longer bonds. The fit misses the energies by 0.00 meV per spin, where those energies span 0.14 meV per spin. The spins are Pu 5.0 μB, by the orders' net moments. Spin–orbit coupling is left out, and the functional describes the f moments of Pu badly, so what follows may be far from the truth.", "The chief couplings in meV, each with the first atom's number of such neighbours: Pu–Pu +0.01 (2 at 6.63 Å), +0.02 (2 at 6.74 Å), 0.00 (2 at 9.04 Å), +0.05 (2 at 9.39 Å).", "All of one atom's couplings add up to: Pu +0.15 meV.", "Cooled in UppASD, the model ends in another collinear order, under 0.01 meV per spin below this order. That gain is 2.1% of the cooled state's energy. In that state the Pu–Pu pairs at 9.04 Å that are parallel in this order have a mean cosine of −1.00. The gain is under twice what the fit misses its own energies by, so it doesn't show which state is really lower.", "In a classical Monte Carlo (UppASD) the cooled state orders at 0.31 K, against 0.60 K in mean field. That state isn't the collinear order that was calculated. In one direction its order has next to no stiffness, since its layers or chains are hardly coupled or since couplings cancel, and a lone layer or chain of such spins never quite orders. So the Monte Carlo's figure is only an estimate: the temperature at which the order spreads across the finite sample that was simulated, or across one of its layers. Whether and where the real crystal orders would depend on its anisotropy and on quantum fluctuations, which are left out. The Curie–Weiss temperature is +0.59 K for these classical spins.", "The remaining notes are on the crystal's structure and ground state.", "The crystal's relaxation began in space group P2/m with 12 atoms in the primitive cell, and didn't keep that symmetry.", "The ground state's moments on plutonium are the spins alone, without the orbital moments that spin–orbit coupling brings. The real moments on plutonium, and their order, may be quite different, or they may vanish.", "The magnetic order is undecided, since the lowest states are too close to rank with confidence."]}, "run_times": {"this_property": ["r²SCAN+U single point, 14 runs (24 atoms, spin-polarised): from 14 s (12 k-points) to 66 s (16 k-points) on 16 vCPUs, summing to 11 min.", "UppASD, classical Heisenberg Monte Carlo temperature scan with the model's ground state (1 spin and 4 couplings per cell, supercells of some thousands of spins): 35 s on 16 vCPUs (AMD EPYC).", "Together these used 3.2 vCPU-hours."]}}